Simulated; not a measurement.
{"formula": "Ca4BiPO", "space_group": "I4mm", "property": "band gap", "method": {"name": "HSE06, without phonons or spin–orbit coupling, but for the values that name the coupling", "program": "dft", "known_error": "In our tests on 56 compounds of Tl, Pb or Bi, HSE06 without spin–orbit coupling missed the measured gap by 0.5 eV on average, and was usually too wide."}, "notes": ["The change that spin–orbit coupling makes to the gap is from HSE06 made self-consistent with it.", "In our tests on 16 gaps under 4 eV, HSE06 with the coupling was 0.2 eV narrower than measured on average, and it can be 1 eV narrower in an ionic crystal.", "Coordinates of k are in the reciprocal axes of the conventional cell."], "values": {"band_gap_eV": 1.75, "gap_type": "indirect", "valence_top_at": "Γ", "conduction_bottom_at": "zone-boundary point k = (0, 0, 1)", "least_direct_gap_eV": 1.9, "least_direct_gap_at": "zone-boundary point k = (0, 0, 1)", "band_gap_with_spin_orbit_eV": 1.27, "least_direct_gap_with_spin_orbit_eV": 1.41}, "structure": {"cell": {"a": 4.585, "c": 16.238}, "sites": [["Ca", "2a", 0, 0, 0], ["Ca", "2a", 0, 0, 0.3528], ["Ca", "4b", 0, 0.5, 0.1549], ["Bi", "2a", 0, 0, 0.8031], ["P", "2a", 0, 0, 0.5308], ["O", "2a", 0, 0, 0.1409]], "relaxed_in": "r²SCAN", "starting_structure": "a calculated one from the Open Quantum Materials Database"}, "ground_state": {"method": "r²SCAN", "program": "dft", "energy_above_hull_meV_per_atom": 7, "band_gap_eV": 1.44, "band_gap_with_spin_orbit_eV": 1.01, "magnetic_order": "none"}, "run_times": {"this_property": ["HSE06 single point with band energies, 2 runs (7 atoms): 8 s (25 k-points, bands at 1 k-point) and 48 s (147 k-points, bands at 3 k-points) on 16 vCPUs (AMD EPYC).", "HSE06+SOC single point with band energies (7 atoms, 25 k-points, bands at 1 k-point): 80 s on 16 vCPUs (AMD EPYC).", "Together these used 36 vCPU-minutes."]}}